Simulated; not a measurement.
{"formula": "LaZr2F11", "space_group": "Ibam", "property": "effective masses", "method": {"name": "r²SCAN without spin–orbit coupling or phonons, as the bare bands' conductivity masses, averaged over each edge's carriers at 300 K", "program": "The DFT code and BoltzTraP2 26.3.1"}, "notes": ["A carrier's mass is the harmonic mean over directions.", "The distance to the next band is the least at one k-point, among the states within 0.1 eV of the edge.", "Values are capped at 50 mₑ. A heavier mass is only rough, and the interpolation's noise can make it far too light.", "Coordinates of k are in the reciprocal axes of the conventional cell.", "The remaining notes are on the crystal's structure and ground state.", "The gap of a halide in r²SCAN is typically 25 to 35% too narrow, by our tests."], "caution": "Some of these results are doubtful; see the notes after them.", "structure": {"cell": {"a": 7.811, "b": 10.144, "c": 11.139}, "sites": [["La", "4a", 0, 0, 0.25], ["Zr", "8j", 0.1317, 0.3195, 0], ["F", "4d", 0.5, 0, 0], ["F", "8j", 0.1306, 0.7197, 0], ["F", "16k", 0.1027, 0.1869, 0.1353], ["F", "16k", 0.2371, 0.0772, 0.3725]], "relaxed_in": "r²SCAN", "starting_structure": "a calculated one from the Materials Project"}, "values": {"electron_mass_mₑ": 3.3, "electron_masses_by_direction_mₑ": {"along a": 2.1, "along b": 2.4, "along c": "over 50"}, "electron_density_of_states_mass_mₑ": 5.9, "effective_density_of_conduction_states_at_300_K_per_cm3": 3.6e+20, "conduction_bottom_at": "Γ", "distance_to_the_next_conduction_band_eV": 0.05, "hole_mass_mₑ": 9.7, "hole_masses_by_direction_mₑ": {"along b": 6.5, "along a": 12, "along c": 14}, "hole_density_of_states_mass_mₑ": 9.6, "effective_density_of_valence_states_at_300_K_per_cm3": 7.5e+20, "valence_top_at": "zone-boundary point k = (0, 0, 1)", "distance_to_the_next_valence_band_eV": 0.0}, "ground_state": {"method": "r²SCAN", "program": "dft", "energy_above_hull_meV_per_atom": 11, "magnetic_order": "none"}, "notes_on_the_results": {"notes": ["Electrons, whose edge lies at Γ: 2.09 mₑ along a, 2.40 along b and over 140 along c, with a harmonic mean of 3.32. Their density-of-states mass, with all bands and valleys, is 5.92 mₑ. At the edge's own wavevector, the next band lies 0.09 eV higher. Among the states within 0.1 eV of the edge, that vertical distance falls to about 0.05 eV.", "HSE06 puts the valence top near k = (0.22, 0, 1), so the holes' masses may differ from these."], "on_the_method": {"known_error": "We have no test on bands as narrow as its electrons' and holes', whose masses depend strongly on the functional, and whose real carriers often hop as small polarons."}}, "run_times": {"this_property": ["r²SCAN single point with band energies, 6 runs (28 atoms, 3×3×3 k-mesh): from 8 s (bands at 30 k-points) to 35 s (bands at 320 k-points) on 16 vCPUs (AMD EPYC), summing to 2.2 min.", "r²SCAN single point with band energies (28 atoms, 3×3×3 k-mesh, bands at 2 k-points): 14 s on 4 vCPUs (AMD EPYC).", "BoltzTraP2, band interpolation and Boltzmann transport (28 atoms, 18 bands, 323 irreducible k-points): 18 s on 4 vCPUs (AMD EPYC).", "Together these used 38 vCPU-minutes."]}}